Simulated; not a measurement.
{"series": "Reduction of M(III) with 4 × ammonia, at a net charge of +3, to M(II), with no proton", "what_changes": "the element M", "about": "These values are gathered from the members' own records, and the series may have further members that aren't given here. A pair of members is compared in the methods that have both. The methods disagree on it if two put it in opposite orders, each by more than any stated margin, and it's otherwise too close to tell if one is within that margin. Signs are counted likewise. A percentage is null where the mean size is within the margin. Agreement between methods doesn't show that they're right.", "quantities": [{"quantity": "standard potential against the hydrogen electrode, in V, with 12 outer waters", "methods_and_checks": ["Single points in def2-TZVPD and SMD water, with any CCSD(T) in a local approximation (DLPNO) and near its basis limit, on B3LYP-D4's structures and vibrations of the lowest forms that a learned potential proposed, at 25 °C. Any CCSD(T) has ωB97M-V's outer waters. All methods share their arrangements, which scatter by about 6 kJ/mol a solute, so small differences between members may be chance. Against 76 potentials that were measured, or follow from measured constants, ωB97M-V's values with 12 outer waters were 0.20 V off on average (34% of their mean size), with a mean error of +0.12. The other methods' average misses were: PBE0-D3(BJ) 0.19, r²SCAN-D4 0.31, CCSD(T) 0.08 (on 12). Between like-charged cases that differ only in the ion or the ligand, the 104 changes were off by 35% of their measured mean size, and 96% of the 83 of 0.2 V or more had the right sign. Within one oxidation state, the 46 changes were off by 14% of their measured mean size, and 100% of the 35 of 0.2 V or more had the right sign. The check of ωB97M-V, whose marks were 0.3 V, 50% and 85%, was passed."], "members": [{"member": "Mn", "note": "[Mn(NH₃)₄(H₂O)₂]³⁺ + e⁻ ⇌ [Mn(NH₃)₄(H₂O)₂]²⁺.", "ωB97M-V": 1.01, "PBE0-D3(BJ)": 0.92, "r²SCAN-D4": 0.47}, {"member": "Fe", "note": "[Fe(NH₃)₄(H₂O)₂]³⁺ + e⁻ ⇌ [Fe(NH₃)₄(H₂O)₂]²⁺. Its record lists a doubt.", "ωB97M-V": 1.01, "PBE0-D3(BJ)": 0.89, "r²SCAN-D4": 0.45}, {"member": "Co", "note": "[Co(NH₃)₄(H₂O)₂]³⁺ + e⁻ ⇌ [Co(NH₃)₄(H₂O)₂]²⁺.", "ωB97M-V": 0.8, "PBE0-D3(BJ)": 0.97, "r²SCAN-D4": 0.1}, {"member": "Ni", "note": "[Ni(NH₃)₄(H₂O)₂]³⁺ + e⁻ ⇌ [Ni(NH₃)₄(H₂O)₂]²⁺.", "ωB97M-V": 1.77, "PBE0-D3(BJ)": 1.67, "r²SCAN-D4": 1.11}, {"member": "Cu", "note": "[Cu(NH₃)₄(H₂O)]³⁺ + e⁻ ⇌ [Cu(NH₃)₄(H₂O)]²⁺.", "ωB97M-V": 2.11, "PBE0-D3(BJ)": 1.89, "r²SCAN-D4": 1.4}, {"member": "Ru", "note": "[Ru(NH₃)₄(H₂O)₂]³⁺ + e⁻ ⇌ [Ru(NH₃)₄(H₂O)₂]²⁺.", "ωB97M-V": 0.2, "PBE0-D3(BJ)": 0.04, "r²SCAN-D4": -0.21}], "agreement": {"margin": 0.05, "all methods": {"on_each_member's_sign": {"agree": 5, "disagree": 1}, "on_each_pair's_order": {"agree": 12, "disagree": 1, "too_close_to_tell": 2}}, "PBE0-D3(BJ) against ωB97M-V": {"on_each_member's_sign": {"agree": 5, "disagree": 0, "too_close_to_tell": 1}, "on_each_pair's_order": {"agree": 12, "disagree": 1, "too_close_to_tell": 2}, "mean_difference": -0.0867, "mean_absolute_difference_as_percent_of_the_mean_size": 12.5, "mean_absolute_difference_in_changes_between_members_as_percent_of_their_mean_size": 17.5}, "r²SCAN-D4 against ωB97M-V": {"on_each_member's_sign": {"agree": 5, "disagree": 1}, "on_each_pair's_order": {"agree": 14, "disagree": 0, "too_close_to_tell": 1}, "mean_difference": -0.597, "mean_absolute_difference_as_percent_of_the_mean_size": 51.9, "mean_absolute_difference_in_changes_between_members_as_percent_of_their_mean_size": 16.7}}}, {"quantity": "standard potential against the hydrogen electrode, in V, with no outer waters", "methods_and_checks": ["Single points in def2-TZVPD and SMD water, with any CCSD(T) in a local approximation (DLPNO) and near its basis limit, on B3LYP-D4's structures and vibrations of the lowest forms that a learned potential proposed, at 25 °C. Each species' form was chosen by ωB97M-V, allowing for outer waters, and so needn't be its lowest without them, or in another method. Against 76 potentials that were measured, or follow from measured constants, ωB97M-V's values with no outer waters were 0.47 V off on average (83% of their mean size), with a mean error of +0.43. The other methods' average misses were: PBE0-D3(BJ) 0.36, r²SCAN-D4 0.27, LC-ωPBE-D3(BJ) 0.44, CCSD(T) 0.29 (on 12). Between like-charged cases that differ only in the ion or the ligand, the 104 changes were off by 29% of their measured mean size, and 99% of the 83 of 0.2 V or more had the right sign. Within one oxidation state, the 46 changes were off by 18% of their measured mean size, and 100% of the 35 of 0.2 V or more had the right sign. The check of ωB97M-V, whose marks were 0.3 V, 50% and 85%, was missed."], "members": [{"member": "Mn", "note": "[Mn(NH₃)₄(H₂O)₂]³⁺ + e⁻ ⇌ [Mn(NH₃)₄(H₂O)₂]²⁺.", "ωB97M-V": 1.33, "PBE0-D3(BJ)": 1.02, "r²SCAN-D4": 0.62, "LC-ωPBE-D3(BJ)": 1.04}, {"member": "Fe", "note": "[Fe(NH₃)₄(H₂O)₂]³⁺ + e⁻ ⇌ [Fe(NH₃)₄(H₂O)₂]²⁺. Its record lists a doubt.", "ωB97M-V": 1.43, "PBE0-D3(BJ)": 1.11, "r²SCAN-D4": 0.71, "LC-ωPBE-D3(BJ)": 1.35}, {"member": "Co", "note": "[Co(NH₃)₄(H₂O)₂]³⁺ + e⁻ ⇌ [Co(NH₃)₄(H₂O)₂]²⁺.", "ωB97M-V": 1.31, "PBE0-D3(BJ)": 1.27, "r²SCAN-D4": 0.45, "LC-ωPBE-D3(BJ)": 1.01}, {"member": "Ni", "note": "[Ni(NH₃)₄(H₂O)₂]³⁺ + e⁻ ⇌ [Ni(NH₃)₄(H₂O)₂]²⁺.", "ωB97M-V": 2.16, "PBE0-D3(BJ)": 1.88, "r²SCAN-D4": 1.35, "LC-ωPBE-D3(BJ)": 1.83}, {"member": "Cu", "note": "[Cu(NH₃)₄(H₂O)]³⁺ + H₂O + e⁻ ⇌ [Cu(NH₃)₄(H₂O)₂]²⁺.", "ωB97M-V": 2.58, "PBE0-D3(BJ)": 2.28, "r²SCAN-D4": 1.78, "LC-ωPBE-D3(BJ)": 2.28}, {"member": "Ru", "note": "[Ru(NH₃)₄(H₂O)₂]³⁺ + e⁻ ⇌ [Ru(NH₃)₄(H₂O)₂]²⁺.", "ωB97M-V": 0.6, "PBE0-D3(BJ)": 0.3, "r²SCAN-D4": 0.05, "LC-ωPBE-D3(BJ)": 0.26}], "agreement": {"margin": 0.05, "all methods": {"on_each_member's_sign": {"agree": 5, "disagree": 0, "too_close_to_tell": 1}, "on_each_pair's_order": {"agree": 13, "disagree": 2}}, "PBE0-D3(BJ) against ωB97M-V": {"on_each_member's_sign": {"agree": 6, "disagree": 0}, "on_each_pair's_order": {"agree": 13, "disagree": 1, "too_close_to_tell": 1}, "mean_difference": -0.258, "mean_absolute_difference_as_percent_of_the_mean_size": 16.5, "mean_absolute_difference_in_changes_between_members_as_percent_of_their_mean_size": 11.9}, "r²SCAN-D4 against ωB97M-V": {"on_each_member's_sign": {"agree": 5, "disagree": 0, "too_close_to_tell": 1}, "on_each_pair's_order": {"agree": 14, "disagree": 0, "too_close_to_tell": 1}, "mean_difference": -0.742, "mean_absolute_difference_as_percent_of_the_mean_size": 47.3, "mean_absolute_difference_in_changes_between_members_as_percent_of_their_mean_size": 15.4}, "LC-ωPBE-D3(BJ) against ωB97M-V": {"on_each_member's_sign": {"agree": 6, "disagree": 0}, "on_each_pair's_order": {"agree": 14, "disagree": 0, "too_close_to_tell": 1}, "mean_difference": -0.273, "mean_absolute_difference_as_percent_of_the_mean_size": 17.4, "mean_absolute_difference_in_changes_between_members_as_percent_of_their_mean_size": 11.3}}}]}